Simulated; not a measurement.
{"formula": "NaFe3(PO4)3", "space_group": "C2/c", "property": "band gap and magnetic moments under pressure", "method": {"name": "r²SCAN+U (U = 2.5 eV on Fe), from cells of slightly less and more volume with the shape and atoms relaxed, at 0 K", "program": "dft", "known_error": "In our tests of r²SCAN on nine mostly stiff crystals without moments, the gap's dE/d ln V was on average 1.0 eV from the measured one and its dE/dP 7 meV per GPa, though a soft crystal's error per GPa can be many times that, and those tests say nothing of a magnet's slopes."}, "notes": ["The remaining notes are on the crystal's structure and ground state.", "In our tests on oxides, the gap in r²SCAN with a U missed measured ones by 0.5 eV on average, and was about as often too wide as too narrow.", "r²SCAN+U can choose the wrong magnetic order, or give one to a crystal that really has none."], "values": {"gap_slope_with_pressure_meV_per_GPa": 10.0, "gap_slope_with_log_volume_eV": -1.1, "least_direct_gap_slope_with_log_volume_eV": -1.11, "log_moment_slope_with_log_volume": 0.03, "hydrostatic_bulk_modulus_GPa": 110}, "structure": {"cell": {"a": 11.592, "b": 12.354, "c": 6.477, "beta": 113.94}, "sites": [["Na", "4e", 0, 0.0008, 0.25], ["Fe", "4e", 0, 0.7152, 0.25], ["Fe", "8f", 0.2156, 0.1621, 0.6182], ["P", "4e", 0, 0.3125, 0.25], ["P", "8f", 0.2258, 0.1115, 0.1103], ["O", "8f", 0.0379, 0.2385, 0.4675], ["O", "8f", 0.1109, 0.3813, 0.2667], ["O", "8f", 0.1355, 0.3902, 0.851], ["O", "8f", 0.165, 0.0002, 0.1008], ["O", "8f", 0.1464, 0.1662, 0.8766], ["O", "8f", 0.2112, 0.1788, 0.2989]], "relaxed_in": "r²SCAN+U (U = 2.5 eV on Fe)", "starting_structure": "a measured one from the Crystallography Open Database"}, "ground_state": {"method": "r²SCAN+U", "program": "dft", "energy_above_hull_meV_per_atom": 36, "band_gap_eV": 0.62, "magnetic_order": "antiferromagnetic"}, "notes_on_the_results": {"notes": ["With 2% less and more volume (steps of 0.02 in ln V), and the shape and atoms relaxed, in the same magnetic order, the pressure changes by +2.33 and −2.08 GPa, which is a bulk modulus of 110 GPa. Each 1% of volume changes a by 0.31%, b by 0.44% and c by 0.27%, and the angles too.", "The r²SCAN+U gap changes by +23 meV when squeezed and by −21 meV when stretched, so dE/d ln V is −1.10 eV and dE/dP is 10.0 meV per GPa.", "The gap stays direct, so the least direct gap has nearly the same slope.", "The integral of the spin density's size, which is 0.72 μB per atom, changes by −0.07% when squeezed and by +0.06% when stretched, so d ln m/d ln V is 0.03.", "The remaining notes are on the crystal's structure and ground state.", "An atom of Fe has a shortest bond of 1.94 Å, against 2.12 in the starting structure."]}, "run_times": {"this_property": ["r²SCAN+U relaxation in a fixed cell, 9 runs (76 atoms, 60 k-points, spin-polarised): from 2.2 min (3 steps) to 7.1 min (6 steps) on 16 vCPUs (AMD EPYC), summing to 38 min.", "r²SCAN+U single point with band energies, 3 runs (76 atoms, 60 k-points, spin-polarised): from 2.0 min (bands at 29 k-points) to 3.4 min (bands at 53 k-points) on 16 vCPUs (AMD EPYC), summing to 8.2 min.", "Together these used 12 vCPU-hours."]}}